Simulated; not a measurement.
{"material": "amorphous Ge₂₂Se₅₃Te₂₅", "nominal_atomic_percent": {"Ge": 22.0, "Se": 53.0, "Te": 25.0}, "how_its_cells_were_made": "A learned potential (a NEP) cooled 6 melts of about 100 atoms (starting temperature 1200 K) at 0.7 K/ps, under 0.3 GPa, and another, PET-MAD, annealed them. VASP, in r²SCAN+rVV10 without spin, then relaxed each glass's atoms and volume at 0 K. The melts were cooled under a load, which was chosen to bring six trial glasses near their measured densities. So fast a quench leaves more disorder than a real glass has, and the composition may really crystallise or unmix.", "cell": "Number 1 of 6. One cell's values scatter about the glass's.", "atoms_in_the_cell": {"Ge": 22, "Se": 53, "Te": 25}, "structure": {"method": "A learned potential's quench, last relaxed in r²SCAN+rVV10 by our DFT code.", "cubic_cell_side_angstrom": 14.82, "positions_angstrom": {"Ge": [[0.39, 1.73, 9.94], [14.62, 5.21, 9.11], [6.95, 5.58, 10.05], [13.05, 13.66, 10.53], [13.07, 11.7, 2.2], [7.52, 1.01, 5.12], [4.18, 3.34, 2.15], [13.62, 11.84, 5.74], [4.96, 3.7, 11.38], [7.23, 3.19, 1.9], [1.9, 7.73, 10.49], [6.48, 12.44, 12.7], [1.55, 5.35, 3.44], [3.26, 1.31, 12.19], [1.22, 1.66, 3.97], [5.73, 10.44, 3.28], [12.18, 3.41, 11.07], [3.7, 7.93, 4.61], [13.31, 11.25, 13.23], [7.94, 4.03, 6.91], [12.93, 0.58, 2.42], [3.94, 13.25, 14.24]], "Se": [[10.03, 3.28, 6.06], [2.8, 3.64, 12.33], [7.12, 7.92, 9.54], [13.7, 0.32, 8.79], [5.52, 1.4, 11.49], [8.72, 4.3, 9.16], [0.78, 0.37, 5.94], [3.31, 5.62, 5.01], [2.44, 4.72, 1.3], [5.51, 2.24, 0.52], [9.8, 5.95, 12.3], [11.57, 14.71, 12.08], [12.35, 4.55, 9.01], [11.91, 13.58, 1.33], [1.25, 3.4, 8.51], [11.74, 4.79, 12.98], [6.23, 13.43, 0.02], [3.57, 1.72, 3.8], [14.58, 13.07, 12.32], [5.9, 4.64, 3.18], [10.57, 8.11, 11.94], [0.12, 3.73, 4.44], [6.12, 2.57, 6.3], [1.63, 9.01, 4.77], [4.21, 12.65, 11.97], [8.17, 13.74, 11.62], [13.76, 9.32, 11.91], [3.94, 7.22, 11.61], [14.23, 2.56, 11.93], [14.76, 11.46, 7.81], [7.72, 10.97, 2.1], [8.75, 4.47, 0.58], [7.92, 12.69, 7.92], [0.22, 6.21, 11.22], [4.82, 8.9, 6.47], [11.86, 2.28, 1.11], [2.45, 7.26, 8.22], [2.85, 11.69, 0.87], [2.69, 0.44, 14.33], [6.63, 10.08, 5.46], [2.08, 0.17, 10.48], [4.89, 4.73, 9.22], [6.67, 5.0, 12.36], [0.02, 12.09, 3.71], [4.83, 8.35, 2.57], [7.21, 6.16, 6.14], [12.57, 0.87, 4.77], [0.44, 0.61, 1.97], [8.57, 1.59, 3.04], [6.59, 13.65, 5.01], [7.21, 10.21, 12.32], [4.13, 11.44, 8.67], [14.23, 10.54, 0.49]], "Te": [[3.62, 8.75, 13.68], [1.15, 10.19, 10.96], [8.77, 12.29, 4.1], [10.44, 9.01, 14.39], [5.67, 13.4, 8.91], [11.1, 10.21, 3.25], [3.17, 14.61, 6.63], [9.51, 8.24, 8.86], [11.55, 5.71, 3.41], [0.39, 7.64, 2.93], [9.41, 7.36, 6.13], [6.25, 8.91, 14.29], [9.37, 0.98, 6.96], [9.15, 6.32, 2.23], [9.07, 11.89, 10.12], [11.67, 13.58, 5.92], [0.1, 7.03, 7.29], [12.45, 9.48, 5.52], [10.71, 11.54, 13.41], [10.27, 1.62, 10.77], [3.21, 11.86, 6.25], [12.42, 11.58, 9.02], [4.03, 12.46, 2.99], [12.99, 6.14, 1.1], [13.97, 3.59, 0.62]]}}, "density": {"method": "The volume that VASP's r²SCAN+rVV10 gave after the learned potential's quench.", "known_error": "It was about 4% under the measured density in 32 chalcogenide glasses and films.", "g_per_cm3": 4.58}, "thermal_conductivity": {"method": "Calculated by the harmonic theory of Allen and Feldman, in r²SCAN+rVV10 without spin, by our plane-wave PAW DFT code. That relaxed the cell's atoms again at its volume, to 0.003 eV/Å, and found its force constants by perturbation theory, at 300 eV and Γ. They were interpolated to 4×4×4 wavevectors, with the long-ranged forces of the Born charges. A mode's diffusivity sums its couplings to the others by the heat flux, and we gave that sum's delta function a Gaussian's standard deviation of 0.34 meV, which is four spacings of the lower half of the modes. The modes have Bose–Einstein statistics, and the structure is frozen at every temperature. Anharmonicity, the long free paths of sound waves, any electrons' heat and a film's interfaces are left out.", "known_error": "It usually reads low, and it failed its check on changes. For about 35 chalcogenide glasses and films at room temperature, it gave a median of about 0.75 of the measured value, and 0.6 to 1.15 for eight in ten. Most bulk selenides read about 0.7, as did Ge₂Sb₂Te₅, the best-measured film, while one laboratory's films and two Te-rich glasses mostly read high. It followed the changes among bulk Ge–Ga–Se glasses, but among like tellurides it did worse than assuming none. Other temperatures are unchecked, and many such glasses soften or crystallise below 600 K.", "at_300_k_w_per_m_k": 0.119, "along_x_y_and_z_at_300_k_w_per_m_k": [0.111, 0.126, 0.12], "by_temperature_w_per_m_k": {"100 K": 0.11, "150 K": 0.115, "200 K": 0.117, "250 K": 0.118, "300 K": 0.119, "400 K": 0.12, "500 K": 0.12, "600 K": 0.12}}, "dielectric_response": {"method": "Perturbation theory in r²SCAN+rVV10 by our DFT code, on one shifted k-point, with the ions' part from the harmonic modes at Γ. One soft mode can dominate that part in a cell.", "known_error": "These weren't checked against measurements, and defect levels in a quenched cell's gap can inflate them. In 99 chalcogenide cells the electronic constant was a median 6% above that of a method in VASP, and the static one 9%. In this cell, the program warned that the k-points may be too few for this response.", "electronic_dielectric_constant": 8.12, "static_dielectric_constant": 11.2, "mean_born_charges_e": {"Ge": 2.41, "Se": -1.09, "Te": 0.19}}, "run_times": ["r²SCAN+rVV10 relaxation, perturbation theory with a field and Allen–Feldman sums in our DFT code (100 atoms): 1,397 s on 16 vCPUs (AMD EPYC)."]}